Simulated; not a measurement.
{"formula": "LaMn6Sn4Ge2", "space_group": "P6/mmm", "property": "magnetocrystalline anisotropy and orbital moments", "method": {"name": "r²SCAN with spin–orbit coupling, in the projected form, by second variation, summed by tetrahedra, without the spins' canting", "program": "dft", "known_error": "On 20 ferromagnetic metals in our tests, given their measured structures and orders, it had the measured easy direction for 16 and the anisotropy constant within a factor of two for 10, but another order can reverse its sign. r²SCAN has no unique form for spins that can tilt. On 60 random magnets with small cells, in the DFT code but with smearing, older PAW data and coarser k-meshes, the spin–orbit part in its multicollinear form, which we trust less, differed from the projected form's by a median of 21%, and had the other sign for 6."}, "notes": ["The anisotropy is for 0 K, and includes the dipolar energy. We haven't tested the orbital moments against measurements.", "An element's sites are numbered as they come in the structure.", "The remaining notes are on the crystal's structure and ground state.", "r²SCAN puts grey tin, the reference for Sn, about 0.1 eV per atom too far below white tin, the metal (against the real difference in Mehl et al., arXiv:2010.07168). So a metal's formation energy can be about 0.1 eV too high for each Sn atom, as our fit to measured intermetallics also finds, with a wide scatter. That changes its energy above the hull only where elemental Sn is a competing phase.", "r²SCAN can give a metal moments that are too large, or that the real one lacks, and can choose the wrong order.", "r²SCAN's large moments on Mn made several metals' volumes over 5% too large in our tests."], "values": {"anisotropy_constant_MJ_per_m3": -0.93, "anisotropy_energy_meV_per_magnetic_atom": -0.24, "easy_plane_at_right_angles_to": "c", "direction_is_clear_of_the_k_point_error": true, "field_that_turns_it_out_of_the_plane_T": 2.3, "spin_magnetisation_T": 1.02, "orbital_moments_μB": {"spins along c": {"La": -0.005, "Mn": 0.016, "Sn2": 0.002, "Ge": 0.003}, "spins along a": {"La": -0.011, "Mn": 0.017, "Sn2": 0.001, "Ge": -0.001}}}, "structure": {"cell": {"a": 5.724, "c": 8.89}, "sites": [["La", "1a", 0, 0, 0], ["Mn", "6i", 0.5, 0, 0.2305], ["Sn", "2d", "1/3", "2/3", 0.5], ["Sn", "2e", 0, 0, 0.3418], ["Ge", "2c", "1/3", "2/3", 0]], "relaxed_in": "r²SCAN", "starting_structure": "a guess, made by putting other elements into another crystal's structure, and relaxing or resizing it with learned potentials"}, "ground_state": {"method": "r²SCAN", "program": "dft", "energy_above_hull_meV_per_atom": 53, "magnetic_order": "ferromagnetic"}, "notes_on_the_results": {"notes": ["Spin–orbit coupling is added to the collinear state by second variation. In r²SCAN the spin moments within atomic spheres are La −0.11, Mn 3.79, Sn1 −0.11, Sn2 −0.07, Ge −0.17 μB.", "The spins lie in the plane at right angles to c. Along c they cost 0.244 meV per magnetic atom more, so K = −0.93 MJ/m³, to within about 0.03 from the k-points and how they are summed.", "In meV per magnetic atom, the energy along a less that along c is made of −0.152 from spin–orbit coupling in second variation with smearing, −0.007 from removing the smearing and −0.085 from the dipolar fields between the atoms (without a sample's shape). Half the change in each element's spin–orbit energy is La −0.034, Mn −0.039, Sn −0.045, Ge −0.039. That splits what two elements cause together equally between them, and would add up to the first part if second order were exact.", "Orbital moments are means over a site's atoms, projected on orthogonalised (Löwdin) atomic orbitals, in second variation, and positive where parallel to the atom's spin.", "As a magnet it has no easy axis, and so no magnetic hardness.", "The dipolar part is summed over the spin density of the run without spin–orbit coupling. It leaves out each atom's field on itself, taking an atom to be all the points that lie nearest to it. With touching spheres as the atoms, it would be −0.083 meV per magnetic atom, in place of −0.085.", "In its projected form, r²SCAN sees the spin density only along the direction that is being tested, so a tilt of the spins away from that direction has no exchange field. Symmetry lets the spins cant when they lie along some of these directions. The projected form leaves out the energy of that canting, which can exceed the whole anisotropy, and reverse its sign.", "The finest k-mesh has 6,615 points. The directions' energies are summed on it by tetrahedra, which have no smearing but converge more slowly with the k-mesh. The density, the spin and orbital moments and the elements' shares have a Gaussian smearing of 0.1 eV. The PAW data and the cutoff, of 528 eV, are the defaults of the DFT code."]}, "run_times": {"this_property": ["r²SCAN single point (13 atoms, 245 k-points, spin-polarised): 23 s on 4 vCPUs (Intel Xeon).", "NumPy and SciPy, dipolar sum over the spin density: 8 s on 4 vCPUs (Intel Xeon).", "r²SCAN single point with force-theorem magnetic anisotropy, continued from the converged state, 2 runs (13 atoms, 245 k-points, spin-polarised): 3.7 min (1,960-point k-mesh for the non-self-consistent bands) and 7.6 min (6,615-point k-mesh for the non-self-consistent bands) on 4 vCPUs (Intel Xeon).", "Together these used 47 vCPU-minutes."]}}